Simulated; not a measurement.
{"formula": "LiInMo2O8", "space_group": "P2_1/c", "property": "orbital make-up of the electronic states", "method": {"name": "r²SCAN, with Löwdin's projections of the states", "program": "our DFT code", "known_error": "In our tests on 61 crystals, our DFT code and VASP agreed within 0.05 eV on a centre and 1 point on a share nine times in ten, but another choice of orbitals often changes a share by 10 to 60% of itself, and typically moves a centre by 0.1 eV, or by 0.3 for an early metal's d and 0.7 for a metal's p."}, "notes": ["Our DFT code projects the states on free atoms' orbitals, made orthogonal by Löwdin's method, and our own script averages over energy, so counts and shares are approximate.", "A shell's centre is the mean energy of the middle 80% of its filled states, over all its element's atoms, and its marks are the means around their 10% and 90% points. Its count includes its share of the bonds, so a formally empty shell has one too.", "What a shell has below the lowest energy that is counted, as in the 2s bands of N, O and F, is left out, so its count can be short.", "Energies are from the valence-band top, and states are counted down to −12 eV, or −17 for In 5s. A shell may have gaps between its marks, so its centre is a mean and needn't be a level. Weight in a distant band can pull a mark far out, and the centre too.", "The shares of the highest filled and the lowest empty state are means over any states that are degenerate with them. Those within 0.3 eV can differ, since a flatter band nearby can outweigh that state.", "The rest of the states lies in shells that aren't named, such as most elements' outer s, or in no orbital, as between the atoms. Most metals' empty p shells aren't projected on, so their neighbours' counts and shares take in part of that weight.", "These states are calculated without spin–orbit coupling, which would split In 5p.", "The remaining notes are on the crystal's structure and ground state.", "A real form can lie above another if it is made at high pressure or temperature. DFT can also misrank two forms, as r²SCAN puts rutile above anatase, and hcp Co above bcc.", "In a wide-gap oxide of Ti, V, Nb, Ta, Mo or W, the gap in r²SCAN is typically 0 to 15% below the measured edge of absorption, by our tests."], "caution": "The crystal's structure or ground state is in some doubt; see the notes after the results.", "values": {"filled_shells": {"In 5s": {"electrons_per_atom": 0.5, "centre_eV": -5.15, "lower_mark_eV": -5.5, "upper_mark_eV": -2.6}, "In 5p": {"electrons_per_atom": 0.7, "centre_eV": -3.49, "lower_mark_eV": -4.5, "upper_mark_eV": -1.1}, "Mo 4d": {"electrons_per_atom": 3.4, "centre_eV": -3.37, "lower_mark_eV": -4.5, "upper_mark_eV": -2.3}, "O 2p": {"electrons_per_atom": 4.8, "centre_eV": -1.74, "lower_mark_eV": -4.0, "upper_mark_eV": -0.3}}, "shares_within_0.3_eV_of_the_valence_band_top_percent": {"O 2p": 98, "the rest": 2}, "shares_within_0.3_eV_of_the_conduction_band_bottom_percent": {"Mo 4d": 52, "O 2p": 29, "In 5s": 11, "In 5p": 1, "the rest": 8}, "shares_of_the_highest_filled_state_percent": {"O 2p": 98, "the rest": 2}, "shares_of_the_lowest_empty_state_percent": {"Mo 4d": 52, "O 2p": 29, "In 5s": 12, "the rest": 7}}, "structure": {"cell": {"a": 7.155, "b": 8.007, "c": 12.856, "beta": 104.3}, "sites": [["Li", "4e", 0.036, 0.1514, 0.3578], ["In", "4e", 0.3796, 0.1602, 0.0318], ["Mo", "4e", 0.096, 0.7141, 0.4246], ["Mo", "4e", 0.483, 0.5885, 0.172], ["O", "4e", 0.0096, 0.1427, 0.2019], ["O", "4e", 0.0762, 0.1865, 0.9943], ["O", "4e", 0.1311, 0.5753, 0.9118], ["O", "4e", 0.254, 0.6745, 0.145], ["O", "4e", 0.3265, 0.5958, 0.4696], ["O", "4e", 0.3591, 0.2202, 0.3807], ["O", "4e", 0.4245, 0.0606, 0.1884], ["O", "4e", 0.4624, 0.1101, 0.6104]], "relaxed_in": "r²SCAN", "starting_structure": "a measured one from the Crystallography Open Database"}, "ground_state": {"method": "r²SCAN", "program": "our DFT code", "energy_above_hull_meV_per_atom": 11, "magnetic_order": "none"}, "notes_on_the_results": {"notes": ["The remaining notes are on the crystal's structure and ground state.", "The crystal lies 11 meV per atom above another structure of this formula, a measured one (COD 1525895) in space group C2/c."]}, "run_times": {"this_property": ["Our DFT code, r²SCAN single point with density of states (48 atoms, 36 k-points, 280-point k-mesh for the density of states): 3.7 min on 16 vCPUs (Intel Xeon)."]}}